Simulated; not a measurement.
{"formula": "Ba6Ag3N", "space_group": "P2_1/c", "property": "electric field gradients and quadrupole couplings", "method": {"name": "r²SCAN", "program": "dft", "known_error": "In our tests on 74 crystals, none a known magnet or with a U, 83 quadrupole couplings lay typically 10% from the measured ones, but small ones can be far off, and in four salts with nearly degenerate d orbitals Fe's Mössbauer splittings were mostly 1.6 to 3 times too large."}, "notes": ["The gradients are for atoms at rest. Vzz is the tensor's principal value of largest size. A coupling is the size of eQVzz/h, for the isotope's tabulated quadrupole moment Q (Stone, IAEA, INDC(NDS)-0833, 2021). A site's number counts its element's sites in the structure's order.", "The gradients are those of the magnetic state, whose order, uneven filling of the orbitals or slight distortion can give a site a gradient or an asymmetry that the structure's symmetry forbids. Where it makes a site's atoms differ, the largest is given. An NQR line leaves out the hyperfine field of that order, which would split it."], "caution": "The crystal's structure or ground state is in some doubt; see the notes after the results.", "structure": {"cell": {"a": 7.848, "b": 8.602, "c": 13.758, "beta": 123.72}, "sites": [["Ba", "4e", 0.1511, 0.1633, 0.4428], ["Ba", "4e", 0.2854, 0.7116, 0.4404], ["Ba", "4e", 0.3947, 0.0333, 0.2746], ["Ag", "2a", 0, 0, 0], ["Ag", "4e", 0.2048, 0.0989, 0.7484], ["N", "2d", 0.5, 0, 0.5]], "relaxed_in": "r²SCAN", "starting_structure": "a calculated one from the Alexandria database"}, "values": {"sites": {"Ba1": {"Vzz_1e21_V_per_m2": -15.4, "asymmetry": 0.19, "isotope": "137Ba", "quadrupole_coupling_size_MHz": 87.7, "highest_NQR_line_MHz": 44.1}, "Ba2": {"Vzz_1e21_V_per_m2": -15.3, "asymmetry": 0.27, "isotope": "137Ba", "quadrupole_coupling_size_MHz": 87.5, "highest_NQR_line_MHz": 44.3}, "Ba3": {"Vzz_1e21_V_per_m2": -15.1, "asymmetry": 0.24, "isotope": "137Ba", "quadrupole_coupling_size_MHz": 86.3, "highest_NQR_line_MHz": 43.6}, "Ag1": {"Vzz_1e21_V_per_m2": -2.1, "asymmetry": 0.25}, "Ag2": {"Vzz_1e21_V_per_m2": 3.85, "asymmetry": 0.51}, "N": {"Vzz_1e21_V_per_m2": 0.84, "asymmetry": 0.48, "Vzz_axis": "towards a neighbouring Ba", "isotope": "14N", "quadrupole_coupling_size_MHz": 0.413, "highest_NQR_line_MHz": 0.359}}}, "ground_state": {"method": "r²SCAN", "program": "dft", "energy_above_hull_meV_per_atom": 65, "magnetic_order": "ferromagnetic", "kind_of_order_is_decided_in_this_method": false}, "notes_on_the_results": {"notes": ["By Löwdin's projections, N's p orbital along the axis of Vzz holds 1.38 electrons, and the two across it 1.40 each on average. These counts move charge from anions to cations, so they compare only between sites with like neighbours, and to about 0.03 electron. In our tests an imbalance of under 0.2 electron followed the gradient poorly.", "At Ba1, Ba2, Ba3, Ag1 and Ag2, a coarser mesh of k-points may change the gradient by up to a quarter, or by 0.04 × 10²¹ V/m² where it is small.", "The remaining notes are on the crystal's structure and ground state.", "The magnetic order is undecided, since no order with opposed spins was tried. DFT often gives a metal weak moments that the real one lacks, so this one's may not be real."]}, "run_times": {"this_property": ["r²SCAN single point with electric field gradients, 2 runs (20 atoms, spin-polarised): 3.3 min (240 k-points) and 7.7 min (120 k-points) on 16 vCPUs.", "r²SCAN single point (20 atoms, 120 k-points, spin-polarised): 11 min on 32 vCPUs (Intel Xeon).", "Together these used 9.0 vCPU-hours."]}}